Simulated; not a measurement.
{"formula": "CoNi2", "space_group": "Cmcm", "property": "magnetic ground state among collinear orders", "method": {"name": "r²SCAN", "program": "dft", "known_error": "On metals of V to Ni other than oxides and halides in our tests, it told rightly whether a magnet has a net moment or is an antiferromagnet in 82 of 96, made strong magnets' net moments 14% too large on average, and gave moments to 13 of 22 that have no magnetic order. Its competing phases and elements may have used any of our builds. Put on one zero, their energies agreed within 0.13 meV per atom in nine of ten, but about one magnetic run in fifty ended in another state."}, "notes": ["The moments are spins alone, and a site's is that within a sphere whose radius is about 0.4 of its atom's shortest bond.", "A label such as Ni1 counts that element's sites, in the structure's order.", "Moments that are too large can reverse the polarisation's sign, as they do in iron.", "r²SCAN puts the magnetic metals Cr, Fe and Co too low in energy beside many of their compounds, so one that has been made can seem unstable, most of all where that element is among its competing phases.", "In our tests r²SCAN made most magnetic metals' net moments too large, a few by over half. A weak moment can be several times too large, and even a large one may not be real."], "caution": "Some of these results are doubtful; see the notes after them.", "structure": {"cell": {"a": 3.552, "b": 10.348, "c": 3.459}, "sites": [["Co", "4c", 0, 0.0818, 0.25], ["Ni", "4c", 0, 0.4181, 0.25], ["Ni", "4c", 0, 0.7492, 0.25]], "relaxed_in": "r²SCAN", "starting_structure": "a calculated one from the Alexandria database"}, "values": {"magnetic_order": "ferromagnetic", "kind_of_order_is_decided_in_this_method": true, "net_moment_μB_per_formula_unit": 3.35, "magnetisation_T": 1.23, "site_moments_μB": {"Co": 2.03, "Ni1": 0.79, "Ni2": 0.8}, "spin_polarisation_at_fermi_level_percent": -69, "list_of_orders": [{"order": "parallel spins", "energy_meV_per_magnetic_atom": 0}, {"order": "spins opposed in none of the Co–Co pairs at 2.42 Å and all of the Co–Ni1 pairs at 3.48 Å (0.8 μB on only half of the Ni)", "energy_meV_per_magnetic_atom": 71}, {"order": "spins opposed in none of the Co–Co pairs at 2.42 Å and half of the Ni2–Ni2 pairs at 2.48 Å (0.4 μB on only half of the Ni)", "energy_meV_per_magnetic_atom": 113}, {"order": "spins opposed in all of the Co–Co pairs at 2.42 Å, none of the Ni2–Ni2 pairs at 2.48 Å and none of the Co–Ni1 pairs at 3.48 Å", "energy_meV_per_magnetic_atom": 131}]}, "ground_state": {"method": "r²SCAN", "program": "dft", "energy_above_hull_meV_per_atom": 14}, "notes_on_the_results": {"notes": ["By their coarse meshes of k-points, the list's energies can be several meV off.", "The polarisation is averaged over about 0.1 eV, and is negative since it favours the minority spin.", "Another structure of this formula, one from Alexandria in space group Immm, lies 9 meV per atom below the crystal.", "This is the lowest state found from 34 collinear starts. The list's distances and energies, per Co or Ni atom, are from rougher runs with fewer k-points, on the structure relaxed from parallel spins. With the two compared states relaxed and with the full k-points, the best other state lies 70 meV per Co or Ni atom higher. The list leaves out further states, from +124 up."]}}